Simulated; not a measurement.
{"formula": "Rb4Sn3Cl10", "space_group": "I4/mmm", "property": "spin–orbit splittings at the band edges", "method": {"name": "r²SCAN with spin–orbit coupling", "program": "dft", "known_error": "In our tests on 11 semiconductors with no atom heavier than tellurium, r²SCAN's split-off energies were typically 5% under the measured ones (in Carrier and Wei, arXiv:cond-mat/0403409), while its gaps are usually too narrow, and its spin splittings have had only one test against measurement (Sakano et al., arXiv:1205.3005)."}, "notes": ["The bands, and so the gap, were made self-consistent with spin–orbit coupling, with no atom moved.", "The crystal has an inversion, which with time reversal keeps every level twofold, so no band's spins are split.", "Coordinates of k are in the reciprocal axes of the conventional cell.", "The remaining notes are on the crystal's structure and ground state.", "The gap of a halide in r²SCAN+rVV10 is typically 25 to 35% too narrow, by our tests.", "With spin–orbit coupling a gap in r²SCAN+rVV10 is usually too narrow, so it needn't be nearer the real one than the gap without."], "values": {"r²SCAN_gap_without_the_coupling_eV": 1.17, "r²SCAN_gap_with_the_coupling_eV": 0.94, "valence_top_at": "zone-boundary point k = (0.5, 0.5, 0)", "conduction_bottom_at": "zone-boundary point k = (0.5, 0.5, 0)", "valence_spin_splitting_meV": 0, "valence_spin_splitting_coefficient_α_eV_Å": 0, "conduction_spin_splitting_meV": 0, "conduction_spin_splitting_coefficient_α_eV_Å": 0}, "structure": {"cell": {"a": 5.5, "c": 38.142}, "sites": [["Rb", "4e", 0, 0, 0.3006], ["Rb", "4e", 0, 0, 0.4318], ["Sn", "2a", 0, 0, 0], ["Sn", "4e", 0, 0, 0.1463], ["Cl", "4c", 0, 0.5, 0], ["Cl", "4e", 0, 0, 0.072], ["Cl", "4e", 0, 0, 0.2171], ["Cl", "8g", 0, 0.5, 0.1434]], "relaxed_in": "r²SCAN+rVV10", "starting_structure": "a calculated one from the Alexandria database"}, "ground_state": {"method": "r²SCAN+rVV10", "program": "dft", "energy_above_hull_meV_per_atom": 69, "magnetic_order": "none"}, "notes_on_the_results": {"notes": ["Without the coupling, neither edge is a threefold level that lies clear of the other bands, so no split-off energy is given."]}, "run_times": {"this_property": ["r²SCAN single point, 2 runs (17 atoms): 4 s (25 k-points) and 8 s (81 k-points) on 4 vCPUs (AMD EPYC).", "r²SCAN single point with band energies (17 atoms, 25 k-points, bands at 30 k-points): 9 s on 16 vCPUs (Intel Xeon).", "r²SCAN single point with band energies, 3 runs (17 atoms, 25 k-points): from 5 s (bands at 5 k-points) to 6 s (bands at 7 k-points) on 4 vCPUs (AMD EPYC), summing to 17 s.", "r²SCAN+SOC single point with band energies (17 atoms, 25 k-points, with a search for the band edges over many further k-points): 21 s on 16 vCPUs (Intel Xeon).", "Together these used 9.9 vCPU-minutes."]}}